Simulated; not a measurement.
{"formula": "C12H15ClN2O5", "space_group": "P-1", "property": "spin–orbit splittings at the band edges", "method": {"name": "r²SCAN with spin–orbit coupling", "program": "dft", "known_error": "In our tests on 11 semiconductors with no atom heavier than tellurium, r²SCAN's split-off energies were typically 5% under the measured ones (in Carrier and Wei, arXiv:cond-mat/0403409), while its gaps are usually too narrow, and its spin splittings have had only one test against measurement (Sakano et al., arXiv:1205.3005)."}, "notes": ["The bands, and so the gap, were made self-consistent with spin–orbit coupling, with no atom moved.", "The crystal has an inversion, which with time reversal keeps every level twofold, so no band's spins are split.", "Coordinates of k are in the reciprocal axes of the conventional cell.", "The remaining notes are on the crystal's structure and ground state.", "In a crystal of molecules, the gap in r²SCAN+rVV10 was typically 35 to 45% narrower than by G₀W₀ in our tests."], "structure": {"cell": {"a": 7.953, "b": 8.529, "c": 9.847, "alpha": 89.58, "beta": 81.57, "gamma": 100.43}, "sites": [["C", "2i", 0.0236, 0.1508, 0.2949], ["C", "2i", 0.0599, 0.5889, 0.6918], ["C", "2i", 0.0289, 0.4476, 0.1748], ["C", "2i", 0.0581, 0.7391, 0.6329], ["C", "2i", 0.1058, 0.1858, 0.1599], ["C", "2i", 0.1089, 0.3365, 0.102], ["C", "2i", 0.1874, 0.0639, 0.0811], ["C", "2i", 0.3695, 0.7041, 0.8886], ["C", "2i", 0.4465, 0.2376, 0.3716], ["C", "2i", 0.4591, 0.3889, 0.306], ["C", "2i", 0.4454, 0.586, 0.8284], ["C", "2i", 0.5241, 0.1241, 0.3047], ["H", "2i", 0.0224, 0.0366, 0.3437], ["H", "2i", 0.022, 0.1669, 0.777], ["H", "2i", 0.0309, 0.5642, 0.1294], ["H", "2i", 0.1422, 0.3869, 0.6777], ["H", "2i", 0.2018, 0.1993, 0.8205], ["H", "2i", 0.1737, 0.3657, -0.002], ["H", "2i", 0.2956, 0.6916, 0.9905], ["H", "2i", 0.31, 0.4878, 0.4579], ["H", "2i", 0.3742, 0.2116, 0.4739], ["H", "2i", 0.3355, 0.8346, 0.1722], ["H", "2i", 0.3311, 0.9363, 0.8741], ["H", "2i", 0.3929, 0.6079, 0.3106], ["H", "2i", 0.4342, 0.473, 0.8828], ["H", "2i", 0.516, 0.0056, 0.3479], ["H", "2i", 0.4742, 0.1869, 0.8736], ["O", "2i", 0.1414, 0.2228, 0.7453], ["O", "2i", 0.1461, 0.488, 0.6215], ["O", "2i", 0.1723, 0.9264, 0.1352], ["O", "2i", 0.2685, 0.102, 0.9607], ["O", "2i", 0.4251, 0.7785, 0.1959], ["N", "2i", 0.3869, 0.5044, 0.3655], ["N", "2i", 0.3855, 0.847, 0.8233], ["Cl", "2i", 0.1668, 0.7894, 0.4681]], "relaxed_in": "r²SCAN+rVV10", "starting_structure": "a measured one from the Crystallography Open Database"}, "values": {"r²SCAN_gap_without_the_coupling_eV": 3.55, "r²SCAN_gap_with_the_coupling_eV": 3.55, "valence_top_at": "zone-boundary point k = (0, 0, 0.5)", "conduction_bottom_at": "zone-boundary point k = (0, 0, 0.5)", "valence_spin_splitting_meV": 0, "valence_spin_splitting_coefficient_α_eV_Å": 0, "conduction_spin_splitting_meV": 0, "conduction_spin_splitting_coefficient_α_eV_Å": 0}, "ground_state": {"method": "r²SCAN+rVV10", "program": "dft", "energy_above_hull_meV_per_atom": 182, "magnetic_order": "none"}, "notes_on_the_results": {"notes": ["Without the coupling, neither edge is a threefold level that lies clear of the other bands, so no split-off energy is given.", "The remaining notes are on the crystal's structure and ground state.", "Its volume ends 10% smaller and its cell's b ends 7% shorter than in the measured structure from which it began. The calculation leaves out thermal and zero-point expansion."]}, "run_times": {"this_property": ["r²SCAN single point, 2 runs (70 atoms): 11 s (18 k-points) and 38 s (72 k-points) on 16 vCPUs (Intel Xeon).", "r²SCAN single point with band energies, 2 runs (70 atoms, 18 k-points): 25 s (bands at 38 k-points) and 58 s (bands at 96 k-points) on 16 vCPUs (Intel Xeon).", "r²SCAN+SOC single point with band energies (70 atoms, 18 k-points, with a search for the band edges over many further k-points): 18 s on 16 vCPUs (AMD EPYC).", "Together these used 40 vCPU-minutes."]}}